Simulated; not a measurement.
{"material": "amorphous Zr₇₀La₃₀ oxynitride with 20% N", "nominal_atomic_percent": {"La": 11.19, "N": 12.54, "O": 50.17, "Zr": 26.1}, "how_its_cells_were_made": "The learned potential PET-MAD-S 1.6 cooled 6 melts of about 101 atoms (starting temperature 4100 to 4400 K) at 89 to 280 K/ps, with its pressure corrected to DFT's, to 45% of their starting temperature, and then to 300 K in a few ps. VASP, in r²SCAN+rVV10 without spin, then relaxed each glass's atoms and volume at 0 K. Springs kept the hot anions from pairing. So fast a quench leaves more disorder than a real glass has, and the composition may really crystallise or unmix.", "cell": "Number 1 of 6. One cell's values scatter about the glass's.", "atoms_in_the_cell": {"La": 11, "N": 13, "O": 51, "Zr": 27}, "structure": {"method": "A learned potential's quench, last relaxed in r²SCAN+rVV10 by our DFT code.", "cubic_cell_side_angstrom": 11.306, "positions_angstrom": {"La": [[5.45, 10.7, 0.45], [4.52, 4.46, 8.16], [4.87, 0.64, 7.98], [7.32, 6.93, 9.1], [3.91, 8.15, 7.4], [4.31, 7.24, 3.22], [7.88, 2.34, 10.59], [4.19, 10.66, 4.29], [2.04, 9.79, 0.31], [5.12, 3.21, 4.4], [1.4, 2.3, 9.88]], "N": [[1.64, 3.36, 1.08], [3.5, 3.97, 5.96], [10.87, 9.37, 11.1], [5.6, 8.2, 5.36], [9.26, 2.58, 6.07], [2.58, 6.01, 7.64], [9.0, 6.53, 0.56], [0.44, 6.26, 0.19], [0.07, 6.28, 5.35], [7.53, 7.05, 3.03], [0.29, 0.53, 5.62], [8.41, 7.79, 5.78], [6.45, 2.6, 7.01]], "O": [[9.04, 8.75, 8.43], [10.33, 3.96, 3.07], [7.83, 0.59, 0.92], [3.05, 5.65, 10.51], [0.01, 1.02, 0.3], [6.25, 6.33, 11.28], [2.72, 7.42, 5.18], [6.41, 0.45, 9.71], [5.39, 8.37, 1.34], [1.66, 8.32, 9.5], [7.13, 1.81, 3.97], [9.22, 2.46, 8.71], [8.34, 4.95, 4.47], [6.72, 5.48, 7.12], [7.36, 4.07, 1.59], [6.03, 10.71, 2.73], [10.72, 9.2, 4.67], [3.42, 11.02, 2.04], [8.16, 10.33, 4.51], [5.9, 11.23, 5.91], [8.43, 11.27, 7.24], [1.91, 6.22, 3.06], [2.79, 7.73, 0.99], [10.33, 7.05, 3.02], [0.44, 8.49, 7.09], [0.17, 10.86, 8.28], [8.33, 4.81, 9.46], [9.54, 5.2, 6.91], [0.62, 9.14, 2.32], [3.08, 1.01, 11.07], [9.97, 0.5, 2.6], [7.3, 9.11, 10.69], [4.64, 2.8, 1.96], [8.82, 9.33, 1.86], [4.12, 9.29, 10.41], [1.25, 1.29, 2.82], [9.22, 0.14, 10.0], [3.48, 1.44, 4.88], [10.68, 6.8, 8.89], [5.0, 6.89, 9.0], [9.89, 3.5, 0.37], [0.92, 3.7, 5.38], [4.19, 5.61, 1.52], [6.25, 9.39, 8.0], [0.65, 2.27, 7.71], [3.25, 2.29, 8.13], [3.15, 10.48, 7.03], [5.37, 5.47, 4.21], [0.48, 4.42, 9.54], [5.68, 3.5, 10.33], [1.89, 9.83, 4.53]], "Zr": [[0.3, 11.04, 3.73], [5.59, 4.38, 0.77], [7.81, 10.33, 9.11], [8.18, 3.84, 7.54], [9.82, 10.97, 0.54], [1.45, 6.26, 9.32], [8.74, 5.29, 2.44], [4.36, 7.36, 11.03], [2.08, 5.48, 1.17], [10.19, 7.13, 6.76], [6.93, 6.35, 5.18], [10.13, 5.13, 10.51], [11.01, 9.01, 9.1], [7.02, 9.41, 6.12], [8.99, 8.48, 3.84], [7.77, 0.26, 2.92], [7.54, 1.32, 5.92], [10.7, 7.73, 1.09], [10.29, 4.27, 5.15], [1.22, 10.25, 6.53], [10.32, 1.23, 7.38], [2.1, 5.51, 5.74], [11.2, 2.56, 1.78], [0.92, 7.82, 4.05], [7.38, 7.83, 1.11], [2.97, 1.71, 1.63], [2.22, 2.37, 6.23]]}}, "density": {"method": "The volume that VASP's r²SCAN+rVV10 gave after the learned potential's quench.", "known_error": "It was 4% from the measured density (root mean square) in 45 oxide glasses and dense films.", "g_per_cm3": 5.73}, "thermal_conductivity": {"method": "Calculated by the harmonic theory of Allen and Feldman, in r²SCAN+rVV10 without spin, by our plane-wave PAW DFT code. That relaxed the cell's atoms again at its volume, to 0.003 eV/Å, and found its force constants by perturbation theory, at 500 eV and Γ. They were interpolated to 4×4×4 wavevectors, with the long-ranged forces of the Born charges. A mode's diffusivity sums its couplings to the others by the heat flux, and we gave that sum's delta function a Gaussian's standard deviation of 1 meV, which is four spacings of the lower half of the modes. The modes have Bose–Einstein statistics, and the structure is frozen at every temperature. Anharmonicity, the long free paths of sound waves, any electrons' heat and a film's interfaces are left out.", "known_error": "It usually reads low, and it failed its check on films. For about 55 bulk oxide glasses at room temperature, it gave a median 0.8 of the measured value, and 0.65 to 1.1 for eight in ten. About a quarter of those were measured as diffusivities, which we multiplied by our own heat capacities. For 19 oxide and nitride films the median was 0.8 too, but that range was 0.5 to 1.6, and it predicted the changes between one laboratory's films no better than assuming none. In–Zn and In–Ga–Zn oxides read 0.45 to 0.75, and no oxide of Hf or Zr could be checked. Other temperatures are nearly unchecked, and the cold values can be much lower still, as Si₃N₄'s was at 100 K.", "at_300_k_w_per_m_k": 0.833, "along_x_y_and_z_at_300_k_w_per_m_k": [0.808, 0.845, 0.847], "by_temperature_w_per_m_k": {"100 K": 0.437, "150 K": 0.595, "200 K": 0.705, "250 K": 0.781, "300 K": 0.833, "400 K": 0.897, "500 K": 0.931, "600 K": 0.951}}, "dielectric_response": {"method": "Perturbation theory in r²SCAN+rVV10 by our DFT code, on a shifted 2×2×2 mesh, with the ions' part from the harmonic modes at Γ. One soft mode can dominate that part in a cell.", "known_error": "These weren't themselves checked against measurements. In 356 oxide cells both constants were a median 2% above those of a method in VASP, whose static constant erred by about 25% against measured oxides. That one was 1.6 to 1.8 times too high for five of nine films with much La or Zr, and only 0.4 to 0.6 of the four highest measured constants, those of Nb₂O₅, SrTa₂O₆, LaLuO₃ and a bismuth borate.", "electronic_dielectric_constant": 5.09, "static_dielectric_constant": 26.6, "mean_born_charges_e": {"La": 4.32, "N": -3.27, "O": -2.69, "Zr": 4.9}}, "notes_on_the_results": {"remarks": ["1 of the 6 melts showed Bragg peaks at first, and ended amorphous only when cooled again, faster."]}, "run_times": ["r²SCAN+rVV10 relaxation, perturbation theory with a field and Allen–Feldman sums in our DFT code (102 atoms): 752 s on 16 vCPUs (AMD EPYC)."]}